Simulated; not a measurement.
{"formula": "ZrIrAs", "space_group": "F-43m", "property": "lattice thermal conductivity", "of": {"temperature_K": 300}, "method": {"name": "the phonons' Boltzmann equation with three-phonon, four-phonon and isotope scattering, and wave-like tunnelling between branches, on forces from r²SCAN", "program": "The DFT code, phono3py 4.13 and FourPhonon 1.3, with our own scripts for the force constants", "known_error": "In our test of r²SCAN near 300 K on 44 crystals that are bonded in three dimensions, it lay typically 13% above single crystals' measured values and 50% above polycrystals', and one in ten was off by a factor of 2."}, "notes": ["The conductivity is a mean over directions, for the perfect lattice as it is at 0 K, whether or not that survives to this temperature.", "The force constants were fitted to the forces in 78 randomly displaced supercells, with Born charges found by perturbation theory with r²SCAN.", "The strongest bonds set the cubic forces' share, which says little of a loosely held atom.", "The carriers' medians are weighted by the heat that each mode carries, and that of the free path needn't be the product of the other two. These medians follow whichever modes still carry the heat, so more scattering can raise them.", "Branches are counted from the lowest at each wavevector.", "The phonons' mesh has 4,913 wavevectors, and a listed mode's share of the heat is that of all its equivalent wavevectors together. The modes nearest Γ also stand for the longer waves that the mesh misses, so their shares, and those of the lowest frequencies, depend on the mesh.", "Tunnelling between branches is in the conductivity, and is left out of the shares of the heat and of the medians.", "The grains' walls are taken to scatter every phonon.", "The crystal is taken as perfectly ordered, and any mixing of its elements on one kind of site, as in a solid solution, would usually lower the conductivity, and greatly if their masses differ widely.", "Wavevectors q are in the reciprocal axes of the conventional cell.", "The values leave out spin–orbit coupling.", "The remaining notes are on the crystal's structure and ground state.", "With spin–orbit coupling a gap in r²SCAN is usually too narrow, so it needn't be nearer the real one than the gap without."], "values": {"conductivity_W_per_m_K": 12, "isotopically_pure_conductivity_W_per_m_K": 13, "conductivity_in_100_nm_grains_W_per_m_K": 7.2, "frequency_below_which_heat_is_carried_in_100_nm_grains_cm-1": {"50%": 90, "90%": 169}, "percent_of_heat_by_the_lowest_three_branches_in_100_nm_grains": 84, "lattice_thermal_diffusivity_mm2_per_s": 6.1, "isochoric_heat_capacity_MJ_per_m3_K": 2.04, "heat_carriers": {"median_free_path_nm": 53, "median_speed_km_per_s": 2.4, "median_lifetime_ps": 17, "percent_of_heat_capacity_that_carries_half_the_heat": 1.8}, "frequency_below_which_heat_is_carried_cm-1": {"50%": 66, "90%": 145}, "percent_of_heat_by_frequency_cm-1": {"0 to 20": 6, "20 to 40": 25, "40 to 60": 14, "60 to 80": 14, "80 to 100": 13, "100 to 120": 11, "120 to 140": 6, "140 to 160": 3, "160 to 180": 4, "over 180": 4}, "percent_of_heat_by_branch": {"1": 23, "2": 25, "3": 41, "4": 3, "5": 1, "6": 3, "7 to 9": 3}, "modes_that_carry_the_most_heat": [{"branch": 3, "at": "q = (1/17, 1/17, 1/17)", "equivalent_wavevectors": 8, "frequency_cm-1": 28, "speed_km_per_s": 5.0, "lifetime_ps": 160, "percent_of_heat": 7.0}, {"branch": 3, "at": "q = (2/17, 0, 0)", "equivalent_wavevectors": 6, "frequency_cm-1": 31, "speed_km_per_s": 4.8, "lifetime_ps": 170, "percent_of_heat": 4.7}, {"branch": 3, "at": "q = (3/17, 1/17, 1/17)", "equivalent_wavevectors": 24, "frequency_cm-1": 52, "speed_km_per_s": 4.7, "lifetime_ps": 38, "percent_of_heat": 3.1}, {"branch": 3, "at": "q = (2/17, 2/17, 0)", "equivalent_wavevectors": 12, "frequency_cm-1": 45, "speed_km_per_s": 4.8, "lifetime_ps": 46, "percent_of_heat": 2.1}, {"branch": 1, "at": "q = (3/17, 1/17, 1/17)", "equivalent_wavevectors": 24, "frequency_cm-1": 27, "speed_km_per_s": 2.5, "lifetime_ps": 88, "percent_of_heat": 2.0}, {"branch": 2, "at": "q = (1/17, 1/17, 1/17)", "equivalent_wavevectors": 8, "frequency_cm-1": 13, "speed_km_per_s": 2.4, "lifetime_ps": 190, "percent_of_heat": 1.9}, {"branch": 1, "at": "q = (1/17, 1/17, 1/17)", "equivalent_wavevectors": 8, "frequency_cm-1": 13, "speed_km_per_s": 2.4, "lifetime_ps": 190, "percent_of_heat": 1.9}, {"branch": 2, "at": "q = (2/17, 2/17, 0)", "equivalent_wavevectors": 12, "frequency_cm-1": 25, "speed_km_per_s": 2.7, "lifetime_ps": 130, "percent_of_heat": 1.8}], "heat_capacity_weighted_anharmonic_linewidth_percent_of_frequency": 0.57, "cubic_forces_at_classical_thermal_displacements_percent_of_harmonic": 13, "four_phonon_percent_of_heat_carrying_phonons_scattering": 4, "tunnelling_percent_of_conductivity": 1}, "structure": {"cell": {"a": 6.123}, "sites": [["Zr", "4a", 0, 0, 0], ["Ir", "4c", 0.25, 0.25, 0.25], ["As", "4b", 0.5, 0.5, 0.5]], "relaxed_in": "r²SCAN", "starting_structure": "a calculated one from the Materials Project"}, "ground_state": {"method": "r²SCAN", "program": "dft", "energy_above_hull_meV_per_atom": 0, "magnetic_order": "none"}, "notes_on_the_results": {"notes": ["The conductivity would be 5% higher without four-phonon scattering, and 3% lower in the relaxation-time approximation.", "Our own correction for the longest sound waves, which phono3py's mesh samples poorly, gives 9% of the conductivity.", "By the fitted force constants, the lowest optical mode at Γ is 169 cm⁻¹, with 68% of its kinetic energy on As and 32% on Ir; and the lowest mode of the waves that double the cell, at L, is 85 cm⁻¹, moving the atoms mostly across the wavevector, with 79% of its kinetic energy on Ir and 17% on Zr. A mode can be low because its atoms are heavy, so these shares needn't show which atom is held most loosely.", "A separate calculation of its harmonic spectrum, by frozen waves, found no imaginary mode at its own wavevectors.", "The remaining notes are on the crystal's structure and ground state.", "At its size, the gap in r²SCAN is typically 20 to 40% too narrow, by our tests, and can be under half the real one."]}, "run_times": {"this_property": ["Drawing of randomly displaced supercells: 1 s on 4 vCPUs (AMD EPYC).", "r²SCAN single point, 76 runs: from 14 s (18 atoms, 18 k-points) to 37 s (30 atoms, 16 k-points) on 4 vCPUs (AMD EPYC), summing to 31 min.", "r²SCAN single point, 6 runs (30 atoms): from 10 s (18 k-points) to 19 s (36 k-points) on 16 vCPUs (AMD EPYC), summing to 94 s.", "r²SCAN DFPT permittivity and Born charges with their ground state (3 atoms, 9×9×9 k-mesh, further k-points of its own for the field's response): 28 s on 4 vCPUs (AMD EPYC).", "phono3py and FourPhonon, phonon Boltzmann transport with three-phonon scattering and randomly sampled four-phonon processes, after a fit of force constants to given forces (3 atoms, 4,913 three-phonon q-points): 82 s on 16 vCPUs (AMD EPYC).", "Together these used 2.9 vCPU-hours."]}}